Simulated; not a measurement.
{"material": "Al0.75Sc0.25N with Mg on 2.08% of the cation sites and Hf on 2.08% of the cation sites, stress-free", "wanted": "its permittivity, stiffness and piezoelectric constants", "series": ["Al0.75Sc0.25N with 1 Mg on cation sites and 1 X on cation sites, in a cell of 48 formula units, stress-free: the element X changes", "Al0.75Sc0.25N with 1 X on cation sites and 1 Hf on cation sites, in a cell of 48 formula units, stress-free: the element X changes", "Al0.75Sc0.25N with n Mg on cation sites and n Hf on cation sites, in a cell of 48 formula units, stress-free: the number n changes"], "method": "Plane-wave PAW DFT in our DFT code, at 0 K, in a neutral periodic cell of 48 formula units, Al34Sc12HfMgN48, with a smooth cutoff centred at 570 eV (510 in HSE06). Structures were searched with the learned potential PET-MAD, and relaxed on the forces of r²SCAN+rVV10. The cations are in one fixed quasi-random arrangement. The cell's a and c are relaxed, and it keeps its hexagonal shape. Values in r²SCAN, PBEsol, LDA and HSE06 are each relaxed again in that functional, on its own lattice. Gaps are between the last filled and the first empty level on four k-points that include Γ, after a search for lower electronic states. Optical permittivities and Born charges are by perturbation theory, on k-points that our DFT code refines. The ions' harmonic response, the stiffness and the Berry phases are by finite differences on the k-point (¼, ¼, ¼), and in HSE06 on those four points.", "definitions": "Permittivities are relative and at fixed strain, stiffnesses are at fixed field, and piezoelectric constants are the proper ones. All are those of one domain, with no part from moving walls, hopping defects or a change of phase. Axis 3 is c, from a cation to the anion that it bonds along c, and the tensors are averaged about it. d33f = e33/C33 and e31f = e31 − e33·C13/C33 are a clamped film's, kt² = e33²/(e33² + ε₀·ε33·C33), and the sound speed is the longitudinal one at open circuit. The effective polar frequency is that at which one vibration with all the Born charges' strength would give the ions' part of the permittivity. The shifts are means along axis 3, for a field or a strain along it, and linearity is tested only there. Coordinations are Hoppe's effective ones.", "known_errors": ["Mean errors of r²SCAN+rVV10 against measurements at room temperature, with marks that were set beforehand: undoped wurtzites' stiffness, 5% on 15 values (mark 10%); undoped wurtzites' piezoelectric constants, 17% on 6 values (mark 20%); undoped wurtzites' static permittivity, 8% on 5 values (mark 15%); AlScN's stiffness, 5% on 14 values (mark 10%) and 8% on 6 changes with doping (mark 50%); AlScN's piezoelectric constants e, 10% on 11 values (mark 20%) and 22% on 2 changes with doping (mark 50%); AlScN's piezoelectric constants d, 13% on 7 values (mark 30%); d33 in wurtzite alloys other than AlScN, 57% on 4 values (mark 30%), which misses; their gain in d33, 37% on 6 changes with doping (mark 50%); AlN alloys' coupling, 36% on 7 values (mark 30%) and 65% on 2 changes with doping (mark 50%), which misses; AlN alloys' sound speed, 6% on 5 values (mark 7%) and 20% on 3 changes with doping (mark 50%); AlN alloys' static permittivity, 19% on 8 values (mark 20%); wurtzites' optical permittivity, 12% on 11 values (mark 10%) and 37% on 5 changes with doping (mark 50%), which misses.", "For AlN and its alloys alone, the sizes were off by these amounts: static permittivity −35 to +15% (9 values); constants e −13 to +24% (14 values); constants d −22 to +28% (9 values); coupling −4 to +94% (7 values); stiffness −16 to +14% (19 values); optical permittivity −6 to −3% (3 values).", "Most alloys' measured values are films' or resonators', and laboratories differ by up to about half, so that error may not all be the method's. Strained films, GaN's piezoelectric constants and hosts other than AlN, GaN and ZnO weren't checked against measurements.", "Against denser k-meshes, in three alloys, the semilocal permittivities, stiffnesses and e33 moved by 0.2% at most, and the shears' e by under 2%.", "In 8 polar cells VASP, along our DFT code's patterns of shifts, differed on average by 12.6% in the ions' part of ε33, 1.2% in e33 and 0.3% in C33.", "In 12 nitride alloys, the standard deviation between two or three quasi-random arrangements was 0 to 8% in e33, 1 to 12% in d33f and 0 to 5% in ε33."], "phases": {"wurtzite": {"static_permittivity_33": {"r²SCAN+rVV10": 12.23, "r²SCAN": 12.24, "PBEsol": 13.09, "LDA": 12.88, "HSE06": 12.12}, "static_permittivity_11": {"r²SCAN+rVV10": 9.17, "r²SCAN": 9.21, "PBEsol": 9.72, "LDA": 9.53, "HSE06": 9.02}, "optical_permittivity_33": {"r²SCAN+rVV10": 5.07, "r²SCAN": 5.05, "PBEsol": 5.55, "LDA": 5.49, "HSE06": 4.85}, "optical_permittivity_11": {"r²SCAN+rVV10": 4.85, "r²SCAN": 4.83, "PBEsol": 5.27, "LDA": 5.22, "HSE06": 4.65}, "e33_C_per_m2": {"r²SCAN+rVV10": 2.27, "r²SCAN": 2.19, "PBEsol": 2.39, "LDA": 2.52, "HSE06": 2.28}, "e31_C_per_m2": {"r²SCAN+rVV10": -0.71, "r²SCAN": -0.68, "PBEsol": -0.73, "LDA": -0.77, "HSE06": -0.7}, "e15_C_per_m2": {"r²SCAN+rVV10": -0.28, "r²SCAN": -0.26, "PBEsol": -0.29, "LDA": -0.3, "HSE06": -0.27}, "d33_pm_per_V": {"r²SCAN+rVV10": 15.6, "r²SCAN": 14.6, "PBEsol": 19.6, "LDA": 20.7, "HSE06": 15.9}, "d31_pm_per_V": {"r²SCAN+rVV10": -5.8, "r²SCAN": -5.4, "PBEsol": -7.2, "LDA": -7.6, "HSE06": -5.8}, "d15_pm_per_V": {"r²SCAN+rVV10": -2.7, "r²SCAN": -2.6, "PBEsol": -3.0, "LDA": -3.0, "HSE06": -2.6}, "d33f_pm_per_V": {"r²SCAN+rVV10": 9.38, "r²SCAN": 8.98, "PBEsol": 11.04, "LDA": 11.35, "HSE06": 9.54}, "e31f_C_per_m2": {"r²SCAN+rVV10": -1.93, "r²SCAN": -1.82, "PBEsol": -2.15, "LDA": -2.32, "HSE06": -1.94}, "thickness_coupling_kt2_percent": {"r²SCAN+rVV10": 16.4, "r²SCAN": 15.3, "PBEsol": 18.6, "LDA": 20.1, "HSE06": 16.9}, "C33_GPa": {"r²SCAN+rVV10": 242, "r²SCAN": 244, "PBEsol": 217, "LDA": 222, "HSE06": 239}, "C11_GPa": {"r²SCAN+rVV10": 323, "r²SCAN": 322, "PBEsol": 304, "LDA": 318, "HSE06": 325}, "C12_GPa": {"r²SCAN+rVV10": 148, "r²SCAN": 144, "PBEsol": 144, "LDA": 154, "HSE06": 146}, "C13_GPa": {"r²SCAN+rVV10": 130, "r²SCAN": 127, "PBEsol": 128, "LDA": 137, "HSE06": 130}, "C44_GPa": {"r²SCAN+rVV10": 103, "r²SCAN": 103, "PBEsol": 96, "LDA": 100, "HSE06": 105}, "sound_speed_along_c_km_per_s": {"r²SCAN+rVV10": 9.02, "r²SCAN": 9.02, "PBEsol": 8.66, "LDA": 8.74, "HSE06": 9.0}, "gap_eV": {"r²SCAN+rVV10": 3.86, "r²SCAN": 3.88, "PBEsol": 3.38, "LDA": 3.34, "HSE06": 4.77}, "lattice_constants_A": {"r²SCAN+rVV10": [3.235, 5.009], "r²SCAN": [3.238, 5.023], "PBEsol": [3.241, 5.0], "LDA": [3.217, 4.95], "HSE06": [3.237, 5.007]}, "what_explains_them_in_r²SCAN+rVV10": {"c_over_a": 1.549, "mean_u": 0.3916, "least_and_most_buckling_of_a_column_A": [0.33, 0.63], "volume_per_cation_site_A3": 22.7, "density_g_per_cm3": 3.554, "by_element": {"Al": {"coordination": 4.0, "bond_A": 1.902, "bader_charge_e": 2.49, "born_charge_11_33_e": [2.61, 2.72], "shift_against_N_pm_per_MV_per_cm": 0.25, "shift_against_N_pm_per_percent_of_strain": 1.01}, "Sc": {"coordination": 4.0, "bond_A": 2.076, "bader_charge_e": 1.89, "born_charge_11_33_e": [2.99, 3.27], "shift_against_N_pm_per_MV_per_cm": 0.43, "shift_against_N_pm_per_percent_of_strain": 2.22}, "Mg": {"coordination": 4.0, "bond_A": 2.052, "bader_charge_e": 1.69, "born_charge_11_33_e": [1.89, 1.92], "shift_against_N_pm_per_MV_per_cm": 0.3, "shift_against_N_pm_per_percent_of_strain": 1.42}, "Hf": {"coordination": 4.0, "bond_A": 2.054, "bader_charge_e": 2.35, "born_charge_11_33_e": [3.71, 4.24], "shift_against_N_pm_per_MV_per_cm": 0.47, "shift_against_N_pm_per_percent_of_strain": 1.81}, "N": {"coordination": 3.8, "bond_A": 1.935, "bader_charge_e": -2.32, "born_charge_11_33_e": [-2.71, -2.87]}}, "largest_shear_stress_that_the_held_shape_leaves_GPa": 0.4, "effective_polar_frequency_11_33_per_cm": [620, 509], "ions'_part_of_the_permittivity_33": {"linear": 7.15, "between fields of ±1 MV/cm": 7.14}, "with_the_ions_clamped": {"e33_C_per_m2": -0.5, "C33_GPa": 382}, "ions'_part_of_e33_C_per_m2": {"linear": 2.77, "between strains of ±0.5%": 2.77}}}}, "changes": {"from": "AlN with Sc on 25% of the cation sites, stress-free", "the wurtzite phase's static permittivity along c": {"r²SCAN+rVV10": 0.26, "r²SCAN": 0.26, "PBEsol": 0.29, "LDA": 0.3, "HSE06": 0.26, "methods_agree_on_the_sign": "yes"}, "the wurtzite phase's e33, in C/m²": {"r²SCAN+rVV10": 0.02, "r²SCAN": 0.02, "PBEsol": 0.03, "LDA": 0.03, "HSE06": 0.01, "methods_agree_on_the_sign": "too close to tell"}, "the wurtzite phase's d33 with its plane clamped, in pm/V": {"r²SCAN+rVV10": 0.32, "r²SCAN": 0.32, "PBEsol": 0.49, "LDA": 0.51, "HSE06": 0.34, "methods_agree_on_the_sign": "yes"}, "the wurtzite phase's thickness coupling kt², in %": {"r²SCAN+rVV10": 0.3, "r²SCAN": 0.3, "PBEsol": 0.6, "LDA": 0.6, "HSE06": 0.3, "methods_agree_on_the_sign": "yes"}, "the wurtzite phase's C33, in GPa": {"r²SCAN+rVV10": -6, "r²SCAN": -7, "PBEsol": -7, "LDA": -8, "HSE06": -7, "methods_agree_on_the_sign": "yes"}}, "r²SCAN+rVV10_structure_of_the_wurtzite_phase": {"cell_A": [[9.705, 0.0, 0.0], [0.0, 11.206, 0.0], [0.0, 0.0, 10.019]], "fractional_positions": {"Al": "0.9986 0.0033 0.0016; 0.1617 0.2512 0.0027; 0.0003 0.1626 0.2509; 0.1612 0.4096 0.2480; 0.9943 0.0001 0.5017; 0.1529 0.2537 0.5012; 0.9973 0.1624 0.7533; 0.1626 0.4153 0.7550; 0.0009 0.4984 0.0023; 0.1577 0.9201 0.2563; 0.9999 0.5028 0.5023; 0.1557 0.7534 0.5076; 0.9931 0.6696 0.7490; 0.1606 0.9209 0.7481; 0.3306 0.1738 0.2629; 0.5034 0.4101 0.2560; 0.5099 0.2491 0.4994; 0.3326 0.4962 0.0089; 0.5013 0.7487 0.9980; 0.5069 0.9217 0.2574; 0.5099 0.7521 0.5052; 0.5028 0.9140 0.7465; 0.8363 0.2456 0.0042; 0.6685 0.1613 0.2575; 0.6739 0.9965 0.5039; 0.8345 0.2424 0.5007; 0.6728 0.1582 0.7481; 0.6647 0.5033 0.0018; 0.8368 0.7501 0.0003; 0.8363 0.9199 0.2534; 0.6719 0.5050 0.5019; 0.8355 0.7506 0.5038; 0.6734 0.6764 0.7555; 0.8399 0.9154 0.7487", "Sc": "0.1578 0.7523 0.9893; 0.3303 0.0006 0.0072; 0.5033 0.2524 0.0018; 0.3326 0.9957 0.4823; 0.3280 0.1662 0.7340; 0.5002 0.4181 0.7426; 0.3313 0.6741 0.2439; 0.3277 0.4963 0.4832; 0.3333 0.6680 0.7404; 0.6732 0.9934 0.9943; 0.8360 0.4123 0.2510; 0.6692 0.6731 0.2417", "Mg": "0.0013 0.6703 0.2517", "Hf": "0.8371 0.4133 0.7423", "N": "0.9993 0.0031 0.1927; 0.1644 0.2455 0.1947; 0.9974 0.1631 0.4412; 0.1449 0.4103 0.4359; 0.9989 0.0031 0.6910; 0.1433 0.2575 0.6905; 0.9986 0.1685 0.9442; 0.1658 0.4160 0.9458; 0.0100 0.4950 0.1866; 0.1662 0.7675 0.1905; 0.9977 0.6650 0.4588; 0.1463 0.9118 0.4443; 0.0095 0.5064 0.6945; 0.1505 0.7583 0.7021; 0.9828 0.6545 0.9370; 0.1553 0.9296 0.9351; 0.3327 0.0058 0.2277; 0.5019 0.2449 0.2119; 0.3297 0.1855 0.4568; 0.5189 0.4127 0.4484; 0.3330 0.9852 0.6932; 0.5178 0.2417 0.6894; 0.3225 0.1749 0.9425; 0.5000 0.4286 0.9483; 0.3334 0.4834 0.2056; 0.4997 0.7691 0.1848; 0.3325 0.6835 0.4620; 0.5196 0.9107 0.4449; 0.3179 0.4903 0.6881; 0.5165 0.7543 0.6930; 0.3418 0.6579 0.9558; 0.4973 0.9058 0.9339; 0.6687 0.0018 0.2028; 0.8330 0.2348 0.1931; 0.6708 0.1615 0.4473; 0.8342 0.4135 0.4682; 0.6712 0.9955 0.6975; 0.8343 0.2349 0.6896; 0.6804 0.1697 0.9354; 0.8322 0.4131 0.9513; 0.6563 0.4932 0.1888; 0.8366 0.7660 0.1853; 0.6710 0.6667 0.4504; 0.8349 0.9157 0.4458; 0.6736 0.5166 0.6927; 0.8339 0.7537 0.6943; 0.6694 0.6681 0.9486; 0.8511 0.9094 0.9363"}}, "run_times": ["one phase's search with PET-MAD, and its r²SCAN+rVV10 relaxations in our DFT code, 2 runs (96 atoms): 175 to 230 s each on 8 vCPUs (Intel Xeon).", "r²SCAN+rVV10 relaxations and responses to fields and strains, for 1 phase, in our DFT code (96 atoms): 805 s on 16 vCPUs (AMD EPYC).", "the phases relaxed again in r²SCAN, in our DFT code, with steps from PET-MAD (96 atoms): 42 s on 8 vCPUs (AMD EPYC).", "r²SCAN relaxations and responses to fields and strains, for 1 phase, in our DFT code (96 atoms): 882 s on 16 vCPUs (Intel Xeon).", "the phases relaxed again in PBEsol, in our DFT code, with steps from PET-MAD (96 atoms): 63 s on 8 vCPUs (Intel Xeon).", "PBEsol relaxations and responses to fields and strains, for 1 phase, in our DFT code (96 atoms): 428 s on 16 vCPUs (Intel Xeon).", "the phases relaxed again in LDA, in our DFT code, with steps from PET-MAD (96 atoms): 99 s on 8 vCPUs (Intel Xeon).", "LDA relaxations and responses to fields and strains, for 1 phase, in our DFT code (96 atoms): 489 s on 16 vCPUs (Intel Xeon).", "HSE06 relaxations and responses to fields and strains, for 1 phase, in our DFT code (96 atoms): 17,095 s on 16 vCPUs (Intel Xeon)."]}